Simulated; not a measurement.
{"formula": "Y3Ni8Al", "space_group": "R3m", "property": "plasma frequency and Fermi velocity", "method": {"name": "r²SCAN", "program": "The DFT code and BoltzTraP2 26.3.1", "known_error": "In our tests on 28 metals, its plasma frequencies missed the measured ones by 13% in the median and were mostly too high, most of all in the magnets Fe and FeSn, at 1.7 and 2.6 times the measured."}, "notes": ["BoltzTraP2 interpolated the bands from 132 irreducible k-points. The sums over the Fermi surface are at 300 K, without spin–orbit coupling. The plasma frequency is Drude's, unscreened. All electrons are taken to have one mean free path λ, which isn't calculated. Correlations that make electrons heavier are left out."], "structure": {"cell": {"a": 4.951, "c": 24.247}, "sites": [["Y", "3a", 0, 0, 0], ["Y", "3a", 0, 0, 0.128], ["Y", "3a", 0, 0, 0.5122], ["Ni", "3a", 0, 0, 0.3161], ["Ni", "3a", 0, 0, 0.8164], ["Ni", "9b", 0.1684, 0.8316, 0.398], ["Ni", "9b", 0.1676, 0.8324, 0.902], ["Al", "3a", 0, 0, 0.6357]], "relaxed_in": "r²SCAN", "starting_structure": "a calculated one from the Alexandria database"}, "values": {"plasma_frequency_eV": 2.46, "rms_fermi_velocity_1e5_m_per_s": 2.13, "resistivity_times_mean_free_path_1e-16_ohm_m2": 18.4, "lowest_plasma_frequency_eV": 2.11, "highest_plasma_frequency_eV": 2.61, "resistivity_times_mean_free_path_along_best_axis_1e-16_ohm_m2": 16.7, "resistivity_times_mean_free_path_along_worst_axis_1e-16_ohm_m2": 23.4}, "ground_state": {"method": "r²SCAN", "program": "dft", "energy_above_hull_meV_per_atom": 55, "magnetic_order": "none"}, "notes_on_the_results": {"notes": ["The plasma frequency is 2.61 eV in the ab plane and 2.11 along c, with a root mean square of 2.46. On their own k-mesh, these sums have 0.73 states per eV and atom at the Fermi level.", "The resistivity times λ is 16.7 × 10⁻¹⁶ Ω m² in the ab plane and 23.4 along c, with a harmonic mean of 18.4."]}, "run_times": {"this_property": ["r²SCAN single point with band energies (12 atoms, 256 k-points, bands at 58 k-points): 39 s on 4 vCPUs (Intel Xeon).", "r²SCAN single point with band energies, 2 runs (12 atoms, 256 k-points): 17 s (bands at 132 k-points) and 19 s (bands at 320 k-points) on 16 vCPUs.", "BoltzTraP2, band interpolation and Boltzmann transport, 2 runs (12 atoms, 8 bands): 3 s (58 irreducible k-points) and 4 s (132 irreducible k-points) on 4 vCPUs (Intel Xeon).", "Together these used 13 vCPU-minutes."]}}